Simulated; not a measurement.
{"formula": "NaClF5", "space_group": "Cmcm", "property": "relaxed structure and formation energy", "method": {"name": "r²SCAN", "program": "dft", "known_error": "On oxides and halides in our tests, it missed measured formation enthalpies by 0.07 eV per atom and volumes by 1% on average. Its competing phases and elements may have used any of our builds. Put on one zero, their energies agreed within 0.13 meV per atom in nine of ten, but about one magnetic run in fifty ended in another state."}, "notes": ["A learned potential took the relaxation's first steps, and DFT finished it. No distortion of lower symmetry was looked for, except any that an order of spins or orbitals brings, so the crystal may be unstable against one.", "The hull is built from a list of measured and predicted phases of these elements, in the same method. Most of those were relaxed by a learned potential and then loosely by DFT, which in a few left the potential's cell as it was.", "The states at the Fermi level are averaged over about 0.1 eV.", "A label such as F1 counts that element's sites, in the structure's order.", "The formation energy is relative to bcc Na, Cl₂ molecules and F₂ molecules.", "Our list of phases has no other structure of this formula, so none was compared."], "caution": "Some of these results are doubtful; see the notes after them.", "values": {"formation_energy_eV_per_atom": -1.235, "energy_above_hull_meV_per_atom": 108, "cohesive_energy_eV_per_atom": 2.2, "band_gap_eV": 0.0, "states_at_fermi_level_per_eV_per_atom": 0.08, "unenhanced_sommerfeld_coefficient_mJ_per_K2_per_mol_of_atoms": 0.2, "density_g_per_cm3": 2.47, "volume_Å3_per_atom": 14.74, "magnetic_order": "none", "dimensions_of_bonding": 3, "is_polar": false, "nearest_neighbours_Å": {"Cl–F": 1.77, "Na–F": 2.26}, "neighbours": {"Na": "8 F (2 at 2.26, 4 at 2.50 and 2 at 2.88 Å) [distorted NaF₈ hexagonal bipyramid]", "Cl": "6 F (2 at 1.77, 2 at 1.79 and 2 at 2.18 Å)", "F1": "2 Cl at 2.18 Å (172° apart) and 2 Na at 2.88 Å", "F2": "1 Cl at 1.77 Å and 1 Na at 2.26 Å", "F3": "1 Cl at 1.79 Å and 2 Na at 2.50 Å"}, "lowest_mixture_of_other_formulas": [{"formula": "ClF5", "space_group": "Cmc2_1", "share_of_atoms": 0.429, "formation_energy_eV_per_atom": -0.665, "structure_is_from": "the Materials Project"}, {"formula": "NaClF4", "space_group": "I4/mcm", "share_of_atoms": 0.429, "formation_energy_eV_per_atom": -1.485, "structure_is_by_analogy": true}, {"formula": "NaF", "space_group": "Fm-3m", "share_of_atoms": 0.143, "formation_energy_eV_per_atom": -2.951, "structure_is_from": "the Materials Project"}], "energy_above_that_mixture_meV_per_atom": 108}, "structure": {"cell": {"a": 4.352, "b": 9.984, "c": 9.502}, "sites": [["Na", "4a", 0, 0, 0], ["Cl", "4c", 0, 0.3215, 0.25], ["F", "4c", 0, 0.8366, 0.25], ["F", "8f", 0, 0.1972, 0.1174], ["F", "8f", 0, 0.4482, 0.1174]], "relaxed_in": "r²SCAN", "before_relaxation": {"source": "a calculated one from the Alexandria database", "space_group": "Cmcm", "cell": {"a": 4.374, "b": 10.217, "c": 9.633}, "sites": [["Na", "4a", 0, 0, 0], ["Cl", "4c", 0, 0.3196, 0.25], ["F", "4c", 0, 0.8331, 0.25], ["F", "8f", 0, 0.1969, 0.1183], ["F", "8f", 0, 0.4453, 0.1172]]}}, "notes_on_the_results": {"notes": ["Through its 8 F, Na shares edges with 2 Na and 4 Cl, and corners with 2 Na and 2 Cl. Through its 6 F, Cl shares edges with 4 Na, and corners with 2 Na and 2 Cl (Cl–F–Cl 172°).", "No moments survive from a start with parallel spins.", "In our runs, under 1% of the halogen-rich crystals that began from a measured structure were metals without moments. So the real crystal may distort, split its valences or take moments, and have a gap, though HSE06 seldom opened one in such a metal's own structure."]}, "run_times": {"relaxation_and_ground_state": ["The learned potential PET-MAD, first guess at the structure, which DFT may not use (14 atoms): 9 s on 4 vCPUs (Intel Xeon).", "r²SCAN single point, 3 runs (14 atoms): from 10 s (120 k-points, light settings) to 16 s (120 k-points, spin-polarised, light settings) on 4 vCPUs (Intel Xeon), summing to 40 s.", "r²SCAN relaxation, 2 runs (14 atoms): 18 s (432 k-points, 5 steps) and 23 s (192 k-points, 10 steps) on 16 vCPUs (Intel Xeon).", "r²SCAN single point with band energies (14 atoms, 240 k-points, bands at 193 k-points): 20 s on 16 vCPUs (Intel Xeon).", "Together these used 20 vCPU-minutes."]}}